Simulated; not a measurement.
{"formula": "PbCuF6", "space_group": "P-1", "property": "relaxed structure and formation energy", "method": {"name": "r²SCAN", "program": "dft", "known_error": "On oxides and halides in our tests, it missed measured formation enthalpies by 0.07 eV per atom and volumes by 1% on average. Its competing phases and elements may have used any of our builds. Put on one zero, their energies agreed within 0.13 meV per atom in nine of ten, but about one magnetic run in fifty ended in another state."}, "notes": ["A learned potential took the relaxation's first steps, and DFT finished it. No distortion of lower symmetry was looked for, except any that an order of spins or orbitals brings, so the crystal may be unstable against one.", "The values with spin–orbit coupling rest on a further run, with no atom moved and the spins started along c. All the others leave it out. In our tests on four compounds of Pb, formation energies lay 0.12 eV per atom below measured enthalpies on average without the coupling, and 0.03 below with it.", "The hull is built from a list of measured and predicted phases of these elements, in the same method. Most of those were relaxed by a learned potential and then loosely by DFT, which in a few left the potential's cell as it was.", "In our tests the cohesive energies of 22 transition metals missed by 0.4 eV per atom on average, and a compound carries its elements' errors in proportion.", "Without spin–orbit coupling, which lowers free atoms of Tl, Pb, Bi and Po, the cohesive energy is too high.", "A label such as F1 counts that element's sites, in the structure's order.", "The formation energy is relative to fcc Pb, fcc Cu and F₂ molecules.", "Our list of phases has no other structure of this formula, so none was compared.", "The relaxed crystal is itself among the listed phases, one from the Materials Project.", "r²SCAN can choose the wrong magnetic order, or give one to a crystal that really has none."], "caution": "Some of these results are doubtful; see the notes after them.", "structure": {"cell": {"a": 5.091, "b": 5.122, "c": 5.525, "alpha": 63.42, "beta": 89.66, "gamma": 62.35}, "sites": [["Pb", "1a", 0, 0, 0], ["Cu", "1f", 0.5, 0, 0.5], ["F", "2i", 0.1018, 0.5106, 0.2438], ["F", "2i", 0.2616, 0.8552, 0.7353], ["F", "2i", 0.3988, 0.8702, 0.2558]], "relaxed_in": "r²SCAN", "before_relaxation": {"source": "a calculated one from the Materials Project", "space_group": "P-1", "cell": {"a": 5.084, "b": 5.093, "c": 5.517, "alpha": 63.59, "beta": 89.66, "gamma": 62.03}, "sites": [["Pb", "1a", 0, 0, 0], ["Cu", "1f", 0.5, 0, 0.5], ["F", "2i", 0.1006, 0.5065, 0.2456], ["F", "2i", 0.2618, 0.8515, 0.7341], ["F", "2i", 0.4029, 0.8669, 0.255]]}}, "values": {"formation_energy_eV_per_atom": -1.991, "energy_above_hull_meV_per_atom": 0, "cohesive_energy_eV_per_atom": 3.49, "band_gap_eV": 0.64, "gap_is_direct": false, "least_direct_gap_eV": 0.76, "density_g_per_cm3": 5.79, "volume_Å3_per_atom": 13.8, "magnetic_order": "ferromagnetic", "kind_of_order_is_decided_in_this_method": true, "net_moment_μB_per_formula_unit": 1.0, "formation_energy_with_spin_orbit_eV_per_atom": -1.954, "band_gap_with_spin_orbit_eV": 0.64, "dimensions_of_bonding": 3, "is_polar": false, "nearest_neighbours_Å": {"Cu–F": 1.91, "Pb–F": 2.04}, "neighbours": {"Pb": "6 F (2 at 2.04 and 4 at 2.12 Å) [PbF₆ octahedron]", "Cu": "6 F (4 at 1.91 and 2 at 2.18 Å) [CuF₆ octahedron, uneven bonds]", "F1": "1 Pb at 2.04 Å and 1 Cu at 2.18 Å (Pb–F–Cu 140°)", "F2": "1 Cu at 1.91 Å and 1 Pb at 2.12 Å (Cu–F–Pb 136°)", "F3": "1 Cu at 1.91 Å and 1 Pb at 2.12 Å (Cu–F–Pb 138°)"}, "shortest_distances_of_other_pairs_Å": {"Pb–Cu": 3.75}, "lowest_mixture_of_other_formulas": [{"formula": "CuF3", "space_group": "R-3c", "share_of_atoms": 0.5, "formation_energy_eV_per_atom": -1.662, "structure_is_from": "our own calculations"}, {"formula": "PbF3", "space_group": "C2/m", "share_of_atoms": 0.5, "formation_energy_eV_per_atom": -2.312, "structure_is_from": "our own calculations"}], "energy_above_that_mixture_meV_per_atom": -4}, "notes_on_the_results": {"notes": ["Through its 6 F, Pb shares corners with 6 Cu. Through its 6 F, Cu shares corners with 6 Pb.", "The band gap is indirect, from Γ to a point near k = (0.48, 0.24, 0.51). Both edges of the gap belong to the minority spin. The least direct gap within one spin lies at a point near k = (0.5, 0.25, 0.5). Here k is in the reciprocal axes of the conventional cell.", "Without a U, the gap in r²SCAN of a compound with moments on an open d shell can be several times too narrow."]}, "run_times": {"relaxation_and_ground_state": ["The learned potential PET-MAD, first guess at the structure, which DFT may not use (8 atoms): 10 s on 4 vCPUs (Intel Xeon).", "r²SCAN single point, 6 runs (spin-polarised): from 12 s (8 atoms, 100 k-points) to 2.7 min (32 atoms, 96 k-points) on 4 vCPUs, summing to 4.4 min.", "r²SCAN relaxation (8 atoms, 180 k-points, spin-polarised, 7 steps): 4 s on one H100 GPU.", "r²SCAN single point, 4 runs (8 atoms, 180 k-points, light settings): from 12 s to 21 s (spin-polarised) on 4 vCPUs (Intel Xeon), summing to 75 s.", "r²SCAN single point, 10 runs (spin-polarised, light settings): from 7 s (16 atoms, 90 k-points) to 18 s (32 atoms, 56 k-points) on 16 vCPUs, summing to 1.7 min.", "r²SCAN single point with band energies, 4 runs (8 atoms, spin-polarised): from 20 s (384 k-points, bands at 30 k-points) to 2.1 min (384 k-points, bands at 545 k-points) on 4 vCPUs (Intel Xeon), summing to 3.4 min.", "r²SCAN+SOC single point with band energies (8 atoms, 5×5×5 k-mesh, bands at 19 k-points): 2.6 min on 4 vCPUs (Intel Xeon 6975P-C).", "Together these used 75 vCPU-minutes and 4 s of an H100."]}}